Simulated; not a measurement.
{"formula": "YbPO4", "space_group": "I4_1/amd", "property": "magnetic order and moments", "units": {"net spin moment": "μB per formula unit", "spin moment of Yb": "μB"}, "notes": ["An atom's calculated moment is the spin within a sphere whose radius is about 0.4 of its shortest bond. That isn't what is measured: in an ionic crystal it leaves out part of the ion's spin, a tenth in one test. So no difference from a measured moment is worked out.", "The measured volume is a single paper's, mostly at room temperature, and other papers' can differ from it by 1 or 2%.", "A ground state's net spin moment is of the spins alone.", "A ground state's spin moment of Yb is of the spin within an atomic sphere.", "A hybrid's magnetic order is among a few collinear orders from r²SCAN's search.", "A ground state's magnetic order is among collinear orders.", "The starting structure is a measured one from the Crystallography Open Database, with 12 atoms in the primitive cell.", "Each ground state has the lowest of a few collinear magnetic orders, which needn't be the real crystal's.", "A method without structure_from relaxed the crystal itself. Its time sums all of its runs on this crystal, with any search of magnetic orders. A method with structure_from starts from that ground state, whose runs its time leaves out, and so does one with relaxed_again_from, which then relaxes the crystal by its own method. Runs on elements and free atoms, which many crystals share, are mostly left out too. Machines differ, so like runs' times can differ severalfold. K-points are counted before symmetry."], "notes_on_several_methods": [{"methods": ["LDA", "AM05", "BLYP", "PBE", "PBEsol", "revPBE", "RPBE", "BEEF-vdW", "optB86b-vdW", "optB88-vdW", "PBE+D3", "rev-vdW-DF2", "revPBE+D3", "rVV10", "vdW-DF-cx", "vdW-DF2", "vdW-DF3-opt2", "revTPSS"], "note": "The ground state's runs didn't search the filling of the open d or f shell, so a state of lower energy, perhaps with a gap, may have been missed."}], "caution": "Some of these results are doubtful; see the notes after them.", "calculated": {"the local density approximation": [{"method": "LDA", "program": "our DFT code", "values": {"magnetic order": "ferromagnetic", "net spin moment": 1.0, "spin moment of Yb": 0.83}, "volume_above_measured_percent": -2.4, "vCPU_hours": 1.2, "longest_run": "Our DFT code, LDA relaxation (12 atoms, 288 k-points, spin-polarised, 9 steps): 66 s on 16 vCPUs (AMD EPYC)"}], "GGAs": [{"method": "AM05", "program": "VASP 6.6.1", "values": {"magnetic order": "ferromagnetic", "net spin moment": 1.0, "spin moment of Yb": 0.81}, "volume_above_measured_percent": 2.0}, {"method": "BLYP", "program": "our DFT code", "values": {"magnetic order": "ferromagnetic", "net spin moment": 1.0, "spin moment of Yb": 0.79}, "volume_above_measured_percent": 8.0, "vCPU_hours": 1.2, "longest_run": "Our DFT code, BLYP relaxation (12 atoms, 256 k-points, spin-polarised, 10 steps): 65 s on 16 vCPUs (AMD EPYC)"}, {"method": "PBE", "program": "our DFT code", "values": {"magnetic order": "ferromagnetic", "net spin moment": 1.0, "spin moment of Yb": 0.81}, "volume_above_measured_percent": 5.2, "vCPU_hours": 1.3, "longest_run": "Our DFT code, PBE single point (24 atoms, 72 k-points, spin-polarised, light settings): 3.2 min on 4 vCPUs (AMD EPYC)"}, {"method": "PBEsol", "program": "our DFT code", "values": {"magnetic order": "ferromagnetic", "net spin moment": 1.0, "spin moment of Yb": 0.82}, "volume_above_measured_percent": 1.1, "vCPU_hours": 1.3, "longest_run": "Our DFT code, PBEsol relaxation (12 atoms, 256 k-points, spin-polarised, 9 steps): 77 s on 16 vCPUs (AMD EPYC)"}, {"method": "revPBE", "program": "our DFT code", "values": {"magnetic order": "ferromagnetic", "net spin moment": 1.0, "spin moment of Yb": 0.79}, "volume_above_measured_percent": 8.2, "vCPU_hours": 0.89, "longest_run": "Our DFT code, revPBE relaxation (12 atoms, 256 k-points, spin-polarised, 7 steps): 54 s on 16 vCPUs (Intel Xeon)"}, {"method": "RPBE", "program": "our DFT code", "values": {"magnetic order": "ferromagnetic", "net spin moment": 1.0, "spin moment of Yb": 0.78}, "volume_above_measured_percent": 9.3, "vCPU_hours": 1.8, "longest_run": "Our DFT code, RPBE single point (48 atoms, 32 k-points, spin-polarised, light settings): 2.4 min on 16 vCPUs (AMD EPYC)"}], "GGAs with dispersion forces": [{"method": "BEEF-vdW", "program": "VASP 6.6.1", "values": {"magnetic order": "ferromagnetic", "net spin moment": 1.0, "spin moment of Yb": 0.75}, "volume_above_measured_percent": 7.2}, {"method": "optB86b-vdW", "program": "VASP 6.6.1", "values": {"magnetic order": "ferromagnetic", "net spin moment": 1.0, "spin moment of Yb": 0.81}, "volume_above_measured_percent": 2.5}, {"method": "optB88-vdW", "program": "VASP 6.6.1", "values": {"magnetic order": "ferromagnetic", "net spin moment": 1.0, "spin moment of Yb": 0.81}, "volume_above_measured_percent": 3.4}, {"method": "PBE+D3", "program": "our DFT code", "values": {"magnetic order": "ferromagnetic", "net spin moment": 1.0, "spin moment of Yb": 0.82}, "volume_above_measured_percent": 2.8, "vCPU_hours": 1.4, "longest_run": "Our DFT code, PBE+D3 single point (24 atoms, 72 k-points, spin-polarised, light settings): 98 s on 4 vCPUs (AMD EPYC)"}, {"method": "rev-vdW-DF2", "program": "VASP 6.6.1", "values": {"magnetic order": "ferromagnetic", "net spin moment": 1.0, "spin moment of Yb": 0.81}, "volume_above_measured_percent": 2.7}, {"method": "revPBE+D3", "program": "our DFT code", "values": {"magnetic order": "ferromagnetic", "net spin moment": 1.0, "spin moment of Yb": 0.81}, "volume_above_measured_percent": 3.0, "vCPU_hours": 1.6, "longest_run": "Our DFT code, revPBE+D3 single point (24 atoms, 72 k-points, spin-polarised, light settings): 2.4 min on 4 vCPUs (AMD EPYC)"}, {"method": "rVV10", "program": "VASP 6.6.1", "qualified_as": {"magnetic order": "undecided"}, "values": {"magnetic order": "ferromagnetic", "net spin moment": 1.0, "spin moment of Yb": 0.84}, "volume_above_measured_percent": 5.0}, {"method": "vdW-DF-cx", "program": "VASP 6.6.1", "values": {"magnetic order": "ferromagnetic", "net spin moment": 1.0, "spin moment of Yb": 0.81}, "volume_above_measured_percent": 1.7}, {"method": "vdW-DF2", "program": "VASP 6.6.1", "values": {"magnetic order": "ferromagnetic", "net spin moment": 1.0, "spin moment of Yb": 0.81}, "volume_above_measured_percent": 9.5}, {"method": "vdW-DF3-opt2", "program": "VASP 6.6.1", "values": {"magnetic order": "ferromagnetic", "net spin moment": 1.0, "spin moment of Yb": 0.81}, "volume_above_measured_percent": 2.1}], "meta-GGAs": [{"method": "LAK", "program": "VASP 6.6.1", "qualified_as": {"magnetic order": "undecided", "net spin moment": "in its own antiferromagnetic order"}, "caution": "Some of these results are doubtful; see the notes after them.", "values": {"magnetic order": "antiferromagnetic", "net spin moment": 0.0, "spin moment of Yb": 0.98}, "volume_above_measured_percent": 2.3}, {"method": "MS2", "program": "VASP 6.6.1", "qualified_as": {"magnetic order": "undecided", "net spin moment": "in its own antiferromagnetic order"}, "caution": "Some of these results are doubtful; see the notes after them.", "values": {"magnetic order": "antiferromagnetic", "net spin moment": 0.0, "spin moment of Yb": 0.96}, "volume_above_measured_percent": 0.6}, {"method": "revTPSS", "program": "VASP 6.6.1", "qualified_as": {"magnetic order": "undecided"}, "caution": "Some of these results are doubtful; see the notes after them.", "values": {"magnetic order": "ferromagnetic", "net spin moment": 1.0, "spin moment of Yb": 0.87}, "volume_above_measured_percent": 2.3, "notes_on_the_results": {"notes": ["The rougher runs and the final ones disagree by far more than their k-points explain, so they probably reached different fillings of the orbitals. So the differences from parallel spins in the list aren't couplings of the spins and aren't counted as such, and the order is in doubt."]}}, {"method": "r²SCAN", "program": "our DFT code", "qualified_as": {"net spin moment": "in its own antiferromagnetic order"}, "values": {"net spin moment": 0.0, "spin moment of Yb": 0.95}, "volume_above_measured_percent": 0.6, "magnetic_order": "antiferromagnetic", "vCPU_hours": 21, "longest_run": "Our DFT code, r²SCAN relaxation (24 atoms, 60 k-points, spin-polarised, 10 steps): 18 min on 16 vCPUs (Intel Xeon)"}, {"method": "r²SCAN+D3", "program": "our DFT code", "qualified_as": {"magnetic order": "undecided"}, "values": {"magnetic order": "ferromagnetic", "net spin moment": 1.0, "spin moment of Yb": 0.97}, "volume_above_measured_percent": -0.3, "vCPU_hours": 59, "longest_run": "Our DFT code, r²SCAN+D3 single point with band energies, with its SCF unconverged (48 atoms, 4×4×4 k-mesh, bands at 12 k-points, spin-polarised): 86 min on 4 vCPUs (Intel Xeon)"}, {"method": "r²SCAN+D4", "program": "our DFT code", "qualified_as": {"magnetic order": "undecided", "net spin moment": "in its own antiferromagnetic order"}, "caution": "Some of these results are doubtful; see the notes after them.", "values": {"magnetic order": "antiferromagnetic", "net spin moment": 0.0, "spin moment of Yb": 0.97}, "volume_above_measured_percent": -0.2, "vCPU_hours": 6.7, "longest_run": "Our DFT code, r²SCAN+D4 relaxation (24 atoms, 60 k-points, spin-polarised, 12 steps): 4.3 min on 16 vCPUs (Intel Xeon)"}, {"method": "r²SCAN+rVV10", "program": "our DFT code", "qualified_as": {"magnetic order": "undecided", "net spin moment": "in its own antiferromagnetic order"}, "caution": "Some of these results are doubtful; see the notes after them.", "values": {"magnetic order": "antiferromagnetic", "net spin moment": 0.0, "spin moment of Yb": 0.97}, "volume_above_measured_percent": -0.4, "vCPU_hours": 25, "longest_run": "Our DFT code, r²SCAN+rVV10 relaxation (48 atoms, 4×4×4 k-mesh, spin-polarised, 2 steps): 21 min on 16 vCPUs (Intel Xeon)", "notes_on_the_results": {"notes": ["The order that is lowest in the list has no final run to set against this one, so the pattern of the opposed spins is in doubt."]}}, {"method": "SCAN", "program": "VASP 6.6.1", "qualified_as": {"magnetic order": "undecided", "net spin moment": "in its own antiferromagnetic order"}, "caution": "Some of these results are doubtful; see the notes after them.", "values": {"magnetic order": "antiferromagnetic", "net spin moment": 0.0, "spin moment of Yb": 0.96}, "volume_above_measured_percent": -0.6}], "hybrid functionals": [{"method": "HSE06", "program": "our DFT code", "qualified_as": {"net spin moment": "in its own antiferromagnetic order"}, "values": {"net spin moment": 0.0, "spin moment of Yb": 0.99}, "volume_above_measured_percent": 1.3, "magnetic_order": "antiferromagnetic", "vCPU_hours": 86, "longest_run": "Our DFT code, HSE06 single point (24 atoms, 32 k-points, spin-polarised): 62 min on 16 vCPUs (AMD EPYC)"}, {"method": "HSE06+D3", "program": "our DFT code", "qualified_as": {"magnetic order": "undecided"}, "values": {"magnetic order": "ferromagnetic", "net spin moment": 1.0, "spin moment of Yb": 0.99}, "volume_above_measured_percent": -0.9, "vCPU_hours": 18, "longest_run": "Our DFT code, HSE06+D3 relaxation (24 atoms, 32 k-points, spin-polarised, 5 steps): 29 min on 16 vCPUs (Intel Xeon)"}, {"method": "HSEsol", "program": "our DFT code", "qualified_as": {"magnetic order": "undecided", "net spin moment": "in its own antiferromagnetic order"}, "values": {"magnetic order": "antiferromagnetic", "net spin moment": 0.0, "spin moment of Yb": 0.99}, "volume_above_measured_percent": -1.2, "vCPU_hours": 72, "longest_run": "Our DFT code, HSEsol relaxation (24 atoms, 32 k-points, spin-polarised, 6 steps): 59 min on 16 vCPUs (AMD EPYC)"}, {"method": "r²SCAN0", "program": "our DFT code", "qualified_as": {"magnetic order": "its energy against the other sort of order wasn't established", "net spin moment": "in its own antiferromagnetic order"}, "values": {"magnetic order": "antiferromagnetic", "net spin moment": 0.0, "spin moment of Yb": 1.0}, "volume_above_measured_percent": -0.5, "vCPU_hours": 40, "longest_run": "Our DFT code, r²SCAN0 relaxation (24 atoms, 32 k-points, spin-polarised, 7 steps): 34 min on 16 vCPUs (AMD EPYC)"}, {"method": "r²SCANh", "program": "our DFT code", "qualified_as": {"magnetic order": "its energy against the other sort of order wasn't established", "net spin moment": "in its own antiferromagnetic order"}, "values": {"magnetic order": "antiferromagnetic", "net spin moment": 0.0, "spin moment of Yb": 0.99}, "volume_above_measured_percent": 0.1, "vCPU_hours": 47, "longest_run": "Our DFT code, r²SCANh relaxation (24 atoms, 32 k-points, spin-polarised, 6 steps): 30 min on 16 vCPUs (AMD EPYC)"}]}, "without_a_value": [{"methods": ["r²SCAN-L in VASP"], "why": "Our set-up doesn't run it."}, {"methods": ["OFR2 in VASP"], "why": "Our set-up doesn't run it."}], "notes_on_the_results": {"notes_on_several_methods": [{"methods": ["LAK", "MS2", "r²SCAN+D4", "SCAN"], "note": "In our runs on such 4f spins, the parallel order and the best opposed one mostly lie within a few meV, so a difference this large probably comes from another filling of the 4f orbitals. It isn't counted as a coupling of the spins, and the order is in doubt."}]}}